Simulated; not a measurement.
{"series": "Ions by the loss of X from PBrX, in the gas", "what_changes": "the ligand X", "about": "These values are gathered from the members' own records, and the series may have further members that aren't given here. A pair of members is compared in the methods that have both. The methods disagree on it if two put it in opposite orders, each by more than any stated margin, and it's otherwise too close to tell if one is within that margin. Signs are counted likewise. A percentage is null where the mean size is within the margin. Agreement between methods doesn't show that they're right.", "quantities": [{"quantity": "the threshold at 0 K of dissociative attachment, with the electron on what is lost, in eV", "methods_and_checks": ["A threshold is the least energy that an electron has to bring for the parts at rest, with no barrier or resonance calculated, and a negative one means that the step gives out energy. Single points in PySCF, in a triple-zeta basis with diffuse functions (quadruple zeta for CCSD(T)), on ωB97X-D3(BJ) structures, with a shared spin–orbit shift and, unless the value is vertical, zero-point energy. A member may never have been made. Each ion has the lowest form that any start reached. Other isomers weren't searched for, and may lie lower. Thresholds of attachment aren't checked against measurements."], "members": [{"member": "e⁻ + PHBr → PBr + H⁻ (X = H)", "ωB97M-V": 2.32, "PBE0-D3(BJ)": 2.39, "r²SCAN-D4": 2.31, "B2GP-PLYP-D3(BJ)": 2.45, "CCSD(T)": 2.3}, {"member": "e⁻ + PFBr → PBr + F⁻ (X = F)", "ωB97M-V": 1.53, "PBE0-D3(BJ)": 1.48, "r²SCAN-D4": 1.5, "B2GP-PLYP-D3(BJ)": 1.36, "CCSD(T)": 1.38}, {"member": "e⁻ + PBr2 → PBr + Br⁻ (X = Br)", "ωB97M-V": -0.57, "PBE0-D3(BJ)": -0.51, "r²SCAN-D4": -0.55, "B2GP-PLYP-D3(BJ)": -0.61, "CCSD(T)": -0.69}], "agreement": {"margin": 0.05, "all methods": {"on_each_member's_sign": {"agree": 3, "disagree": 0}, "on_each_pair's_order": {"agree": 3, "disagree": 0}}, "PBE0-D3(BJ) against ωB97M-V": {"on_each_member's_sign": {"agree": 3, "disagree": 0}, "on_each_pair's_order": {"agree": 3, "disagree": 0}, "mean_difference": 0.0267, "mean_absolute_difference_as_percent_of_the_mean_size": 4.1, "mean_absolute_difference_in_changes_between_members_as_percent_of_their_mean_size": 4.2}, "r²SCAN-D4 against ωB97M-V": {"on_each_member's_sign": {"agree": 3, "disagree": 0}, "on_each_pair's_order": {"agree": 3, "disagree": 0}, "mean_difference": -0.00667, "mean_absolute_difference_as_percent_of_the_mean_size": 1.4, "mean_absolute_difference_in_changes_between_members_as_percent_of_their_mean_size": 1.7}, "B2GP-PLYP-D3(BJ) against ωB97M-V": {"on_each_member's_sign": {"agree": 3, "disagree": 0}, "on_each_pair's_order": {"agree": 3, "disagree": 0}, "mean_difference": -0.0267, "mean_absolute_difference_as_percent_of_the_mean_size": 7.7, "mean_absolute_difference_in_changes_between_members_as_percent_of_their_mean_size": 10.4}, "CCSD(T) against ωB97M-V": {"on_each_member's_sign": {"agree": 3, "disagree": 0}, "on_each_pair's_order": {"agree": 3, "disagree": 0}, "mean_difference": -0.0967, "mean_absolute_difference_as_percent_of_the_mean_size": 6.6, "mean_absolute_difference_in_changes_between_members_as_percent_of_their_mean_size": 4.5}}}, {"quantity": "the threshold at 0 K of dissociative ionisation, in eV", "methods_and_checks": ["A threshold is the least energy that an electron has to bring for the parts at rest, with no barrier or resonance calculated, and a negative one means that the step gives out energy. Single points in PySCF, in a triple-zeta basis with diffuse functions (quadruple zeta for CCSD(T)), on ωB97X-D3(BJ) structures, with a shared spin–orbit shift and, unless the value is vertical, zero-point energy. A member may never have been made. Each ion has the lowest form that any start reached. Other isomers weren't searched for, and may lie lower. The check that follows covers only the members that are marked as within it. On 16 measured thresholds of dissociative ionisation (of halomethanes, three hydrides and three carbonyls), ωB97M-V is off by a mean of 0.25 eV (2.1%), which passes the limit of 3% that was set beforehand, as do its trends."], "members": [{"member": "e⁻ + PHBr → PBr⁺ + H + 2 e⁻ (X = H)", "ωB97M-V": 11.95, "PBE0-D3(BJ)": 12.02, "r²SCAN-D4": 12.08, "B2GP-PLYP-D3(BJ)": 11.9, "CCSD(T)": 11.99}, {"member": "e⁻ + PFBr → PBr⁺ + F + 2 e⁻ (X = F)", "ωB97M-V": 13.73, "PBE0-D3(BJ)": 13.75, "r²SCAN-D4": 13.87, "B2GP-PLYP-D3(BJ)": 13.66, "CCSD(T)": 13.69}, {"member": "e⁻ + PBr2 → PBr⁺ + Br + 2 e⁻ (X = Br)", "ωB97M-V": 11.52, "PBE0-D3(BJ)": 11.81, "r²SCAN-D4": 11.86, "B2GP-PLYP-D3(BJ)": 11.57, "CCSD(T)": 11.54}], "agreement": {"margin": 0.05, "all methods": {"on_each_member's_sign": {"agree": 3, "disagree": 0}, "on_each_pair's_order": {"agree": 3, "disagree": 0}}, "PBE0-D3(BJ) against ωB97M-V": {"on_each_member's_sign": {"agree": 3, "disagree": 0}, "on_each_pair's_order": {"agree": 3, "disagree": 0}, "mean_difference": 0.127, "mean_absolute_difference_as_percent_of_the_mean_size": 1.0, "mean_absolute_difference_in_changes_between_members_as_percent_of_their_mean_size": 12.2}, "r²SCAN-D4 against ωB97M-V": {"on_each_member's_sign": {"agree": 3, "disagree": 0}, "on_each_pair's_order": {"agree": 3, "disagree": 0}, "mean_difference": 0.203, "mean_absolute_difference_as_percent_of_the_mean_size": 1.6, "mean_absolute_difference_in_changes_between_members_as_percent_of_their_mean_size": 9.5}, "B2GP-PLYP-D3(BJ) against ωB97M-V": {"on_each_member's_sign": {"agree": 3, "disagree": 0}, "on_each_pair's_order": {"agree": 3, "disagree": 0}, "mean_difference": -0.0233, "mean_absolute_difference_as_percent_of_the_mean_size": 0.5, "mean_absolute_difference_in_changes_between_members_as_percent_of_their_mean_size": 5.4}, "CCSD(T) against ωB97M-V": {"on_each_member's_sign": {"agree": 3, "disagree": 0}, "on_each_pair's_order": {"agree": 3, "disagree": 0}, "mean_difference": 0.00667, "mean_absolute_difference_as_percent_of_the_mean_size": 0.3, "mean_absolute_difference_in_changes_between_members_as_percent_of_their_mean_size": 3.6}}}, {"quantity": "the threshold at 0 K of dissociative attachment, with the electron on what remains, in eV", "methods_and_checks": ["A threshold is the least energy that an electron has to bring for the parts at rest, with no barrier or resonance calculated, and a negative one means that the step gives out energy. Single points in PySCF, in a triple-zeta basis with diffuse functions (quadruple zeta for CCSD(T)), on ωB97X-D3(BJ) structures, with a shared spin–orbit shift and, unless the value is vertical, zero-point energy. A member may never have been made. Each ion has the lowest form that any start reached. Other isomers weren't searched for, and may lie lower. Thresholds of attachment aren't checked against measurements."], "members": [{"member": "e⁻ + PHBr → PBr⁻ + H (X = H)", "ωB97M-V": 1.78, "PBE0-D3(BJ)": 1.76, "r²SCAN-D4": 1.81, "B2GP-PLYP-D3(BJ)": 1.76, "CCSD(T)": 1.75}, {"member": "e⁻ + PFBr → PBr⁻ + F (X = F)", "ωB97M-V": 3.56, "PBE0-D3(BJ)": 3.49, "r²SCAN-D4": 3.61, "B2GP-PLYP-D3(BJ)": 3.52, "CCSD(T)": 3.45}, {"member": "e⁻ + PBr2 → PBr⁻ + Br (X = Br)", "ωB97M-V": 1.36, "PBE0-D3(BJ)": 1.55, "r²SCAN-D4": 1.6, "B2GP-PLYP-D3(BJ)": 1.43, "CCSD(T)": 1.3}], "agreement": {"margin": 0.05, "all methods": {"on_each_member's_sign": {"agree": 3, "disagree": 0}, "on_each_pair's_order": {"agree": 3, "disagree": 0}}, "PBE0-D3(BJ) against ωB97M-V": {"on_each_member's_sign": {"agree": 3, "disagree": 0}, "on_each_pair's_order": {"agree": 3, "disagree": 0}, "mean_difference": 0.0333, "mean_absolute_difference_as_percent_of_the_mean_size": 4.2, "mean_absolute_difference_in_changes_between_members_as_percent_of_their_mean_size": 11.8}, "r²SCAN-D4 against ωB97M-V": {"on_each_member's_sign": {"agree": 3, "disagree": 0}, "on_each_pair's_order": {"agree": 3, "disagree": 0}, "mean_difference": 0.107, "mean_absolute_difference_as_percent_of_the_mean_size": 4.8, "mean_absolute_difference_in_changes_between_members_as_percent_of_their_mean_size": 9.5}, "B2GP-PLYP-D3(BJ) against ωB97M-V": {"on_each_member's_sign": {"agree": 3, "disagree": 0}, "on_each_pair's_order": {"agree": 3, "disagree": 0}, "mean_difference": 0.00333, "mean_absolute_difference_as_percent_of_the_mean_size": 1.9, "mean_absolute_difference_in_changes_between_members_as_percent_of_their_mean_size": 5.0}, "CCSD(T) against ωB97M-V": {"on_each_member's_sign": {"agree": 3, "disagree": 0}, "on_each_pair's_order": {"agree": 3, "disagree": 0}, "mean_difference": -0.0667, "mean_absolute_difference_as_percent_of_the_mean_size": 3.0, "mean_absolute_difference_in_changes_between_members_as_percent_of_their_mean_size": 3.6}}}]}